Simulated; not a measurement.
{"step": "HCN* → CH* + N*", "face": "Ni(111)", "about": "Part of a network of reactions for the thermal atomic layer deposition of Ni on itself. The slab was cut from the crystal at rev-vdW-DF2's lattice (a = 3.497 Å), and is 6.1 Å thick, with its lowest 50% of atoms held. It's a magnet in rev-vdW-DF2, with up to 0.7 μB on an atom, and the learned potentials that proposed its structures take no spin. In rev-vdW-DF2's tests of this slab with Cl, CO and an adatom, a finer k-mesh than the energies' moved an energy of adsorption by up to 0.01 eV (0.8%), a wider cell (where the site was the same) by 0.007 eV (0.4%), and more held layers by 0.01 eV (0.6%), where the percentages are of those energies' mean size. r²SCAN+rVV10 makes the clean slab a stronger magnet than rev-vdW-DF2 does (0.81 μB an atom against 0.65), and can stand apart on it: counted from CH₄ and H₂, it puts a C atom 0.48 eV higher, against at most 0.13 on the pure metals without spin.", "method": "Plane-wave PAW DFT in our DFT code. rev-vdW-DF2 made the structures and vibrations, from starts that learned potentials proposed, and r²SCAN+rVV10, optB88-vdW and RPBE are single points on those structures. optB88-vdW is close kin to rev-vdW-DF2, so their agreement shows little, and RPBE has no dispersion, so it binds large fragments too weakly. A star marks what is adsorbed. Each fragment is alone in its cell on a clean face, where a film that grows is crowded and rough. Energies are electronic, with no zero-point energy unless they say so. The slab is Ni64, with its lowest 32 atoms held, in a cell of 0.85 nm² by 22.5 Å, with a dipole correction. Its k-mesh is 2×2 shifted for structures and 3×3 shifted for energies, which are extrapolated from a Gaussian smearing of 0.2 eV. Each energy had a search for lower electronic states. rev-vdW-DF2's also tested for a magnet, and the other methods have spin only where it found one. Wavenumbers are with the slab held still, so by the reduced mass the stretch of a bond to one of its atoms is too low, by up to about half where that atom is much the lighter. Reactants and products are each at their lowest found, and apart, from runs that aren't among those timed here. Free molecules and solids were relaxed in rev-vdW-DF2 too, in cells and meshes of their own, and each method has one cutoff for them and the slab. Atoms count as bonded within 1.22 times the sum of their covalent radii plus 0.1 Å, and hollows of different stacking aren't told apart.", "search": "The learned potential PET-MAD began 18 scans and 40 guesses with the bonds half made, and refined the lowest, which it also tried at 24 other places. Another learned potential climbed from 32 copies of the lowest tops. DFT tried 2 of the lowest paths, and a lower one may exist. Moves between sites and conformers are taken to be faster than the step. One calculator jumped between all these structures, which is the likely cause of any warning on its trajectory's energy.", "known_errors": ["Against 15 barriers of small molecules on Ru, Rh, Ir and NiAl, derived from measurements (three are those of functionals that match molecular beams, one of them RPBE), the mean absolute error was 0.41 eV (46% of the mean size) in rev-vdW-DF2, 0.50 (55%) in r²SCAN+rVV10, 0.35 (39%) in optB88-vdW and 0.16 (18%) in RPBE. On average rev-vdW-DF2 put the 7 from the gas 0.56 eV (77%) too low, the 5 splittings on the surface 0.29 eV (31%) too low and the 3 recombinations 0.28 eV (22%) too high. In rev-vdW-DF2, 29 differences between them of over 0.2 eV (0.87 on average) were 58% off, and 86% had the right sign. So rev-vdW-DF2 missed our pass mark (0.2 eV and 25%, with differences under 50% off and 85% right in sign). RPBE met it. Trends between faces are barely tested. No measured case had a halogen, a precursor or a large ligand, or was on Mo or a silicide.", "A random 162 steps were searched again on PET-MAD alone, about three times as hard and from another seed. In rev-vdW-DF2 its top was over 0.1 eV lower (about 14% of a typical barrier) in 24, and that much higher in 11. Only 10 of the lower ones were converged saddles that lead to the products, and those were at most 0.5 eV lower.", "As a test of the program alone, VASP made r²SCAN+rVV10 single points on the same structures for 1099 steps of smaller fragments without spin. Its barriers differed from our DFT code's by a mean 0.004 eV (0.6% of their mean size), and by at most 0.03."], "outcome": "The top is a saddle that was converged on DFT's forces, with a negative curvature along its mode. DFT relaxations from its two sides gave the structures before and after it. Those could stop at 0.05 eV/Å, so either may be a shelf and no true minimum.", "top_above_the_reactants_eV": {"rev-vdW-DF2": 1.23, "r²SCAN+rVV10": 1.43, "optB88-vdW": 1.23, "RPBE": 1.26, "range": "0.20 eV, 16% of their mean size (0.20 eV without RPBE)"}, "top_above_the_free_molecule_eV": {"rev-vdW-DF2": -0.47, "r²SCAN+rVV10": -0.49, "optB88-vdW": -0.32, "RPBE": 0.42, "range": "0.91 eV, 214% of their mean size (0.17 eV without RPBE)", "signs": "differ, but only by RPBE's"}, "reaction_energy_eV": {"rev-vdW-DF2": 0.06, "r²SCAN+rVV10": 0.3, "optB88-vdW": 0.04, "RPBE": 0.07, "range": "0.26 eV, 221% of their mean size (0.26 eV without RPBE)", "signs": "agree"}, "rates": {"about": "By transition-state theory, at kT/h over the highest in free energy of the top and the two sides, with no tunnelling, diffusion or count of equivalent paths. Where two fragments meet, a constant is per site, and is to be multiplied by both coverages. The adsorbate's atoms vibrate harmonically on a rigid slab, with imaginary modes and those under 50 cm⁻¹ raised to that, which understates the entropy of what is loosely bound.", "°C": [200, 300, 400], "forward": {"rev-vdW-DF2_zero_point_change_to_the_top_eV": -0.04, "rev-vdW-DF2_prefactor_over_the_top_at_300_°C_per_s": "4.6e+12", "log10_rate_constant_per_s": {"rev-vdW-DF2": [0.0, 2.2, 3.8], "r²SCAN+rVV10": [-2.1, 0.5, 2.4], "optB88-vdW": [0.0, 2.2, 3.8], "RPBE": [-0.3, 2.0, 3.6], "range": [2.1, 1.7, 1.4], "range_without_RPBE": [2.1, 1.7, 1.4]}}, "backward": {"rev-vdW-DF2_zero_point_change_to_the_top_eV": -0.03, "rev-vdW-DF2_prefactor_over_the_top_at_300_°C_per_s": "1.1e+13", "log10_rate_constant_per_s": {"rev-vdW-DF2": [0.8, 3.0, 4.5], "r²SCAN+rVV10": [1.3, 3.4, 4.9], "optB88-vdW": [0.6, 2.8, 4.4], "RPBE": [0.6, 2.8, 4.4], "range": [0.7, 0.6, 0.5], "range_without_RPBE": [0.7, 0.6, 0.5]}}, "from_the_gas": {"about": "Of an ideal gas that is trapped at every collision, and then either leaves or takes this step, on 15 sites a nm².", "collisions_per_site_and_s_at_10_Pa": [16000.0, 14000.0, 13000.0], "log10_chance_per_collision": {"rev-vdW-DF2": [-0.1, -0.3, -0.7], "r²SCAN+rVV10": [0.0, -0.2, -0.5], "optB88-vdW": [-0.8, -1.3, -1.6], "RPBE": [-8.6, -7.8, -7.2], "range": [8.6, 7.6, 6.7], "range_without_RPBE": [0.8, 1.1, 1.1]}}}, "in_rev-vdW-DF2": {"apart": {"HCN*": "C to 3 Ni; N to 3 Ni", "CH*": "C to 3 Ni", "N*": "N to 3 Ni"}, "along_the_path": {"before": {"eV_against_the_top_on_the_structures_mesh": -1.23, "parting_C1–N3_Å": 1.32, "bonded": "C to 3 Ni; N to 3 Ni"}, "top": {"eV_against_the_top_on_the_structures_mesh": 0.0, "parting_C1–N3_Å": 1.84, "bonded": "C to 3 Ni; N to 3 Ni"}, "after": {"eV_against_the_top_on_the_structures_mesh": -0.95, "parting_C1–N3_Å": 2.87, "bonded": "C to 3 Ni; N to 3 Ni"}}, "at_the_top": {"bonds_to_the_slab_Å": {"C1–Ni(s)": [1.83, 1.87, 2.1], "N3–Ni(s)": [1.77, 1.83, 1.87]}, "own_bonds_Å": {"C1–H2": 1.1, "C1–N3": 1.84}, "bader_charge_e": -0.96, "bader_charges_e": {"C1": -0.31, "H2": 0.11, "N3": -0.76}, "work_function_eV": {"clean": 5.33, "with_it": 5.21}, "d_band_centre_of_the_bonded_atoms_when_clean_eV": -1.46, "moment_of_the_cell_μB": {"clean": 41.45, "with_it": 39.29}, "largest_move_of_a_slab_atom_Å": 0.2, "wavenumbers_cm-1": "526i 249 451 490 523 585 685 891 3036", "structure_Å": "C1 0.00 0.00 1.26; H2 -0.11 0.03 2.35; N3 1.84 0.08 1.14; Ni(s) 0.83 1.06 -0.04; Ni(s) -0.40 -1.32 0.07; Ni(s) -1.57 0.83 0.14; Ni(s) 2.05 -1.33 0.08; Ni(s) 3.26 0.84 0.17"}}, "notes": ["No barrier was sought between the gas and its adsorbed state."], "run_times": ["a search for a fragment's poses with the learned potential PET-MAD (67 atoms): 207 s on 16 vCPUs (Intel Xeon).", "a search for a step's saddles with the learned potential PET-MAD (67 atoms): 871 s on 16 vCPUs (Intel Xeon).", "rev-vdW-DF2 search for a saddle and its ends in our DFT code, with the learned potential PET-MAD choosing the steps (67 atoms): 738 s on 16 vCPUs (AMD EPYC).", "rev-vdW-DF2 relaxation of a slab in our DFT code (64 atoms): 78 s on 16 vCPUs (AMD EPYC).", "rev-vdW-DF2 single point on a slab in our DFT code, with a search for lower electronic states, 3 runs (64 to 67 atoms): 122 to 168 s each on 16 vCPUs (AMD EPYC, Intel Xeon).", "r²SCAN+rVV10 single point on a slab in our DFT code, with a search for lower electronic states, 2 runs (64 to 67 atoms): 443 to 550 s each on 16 vCPUs (AMD EPYC, Intel Xeon).", "optB88-vdW single point on a slab in our DFT code, with a search for lower electronic states, 2 runs (64 to 67 atoms): 158 to 166 s each on 16 vCPUs (AMD EPYC).", "RPBE single point on a slab in our DFT code, with a search for lower electronic states, 2 runs (64 to 67 atoms): 129 to 316 s each on 16 vCPUs (AMD EPYC, Intel Xeon).", "searches for saddles and their ends with a learned potential, and not DFT (67 atoms): 12 s on one shared H100.", "rev-vdW-DF2 force constants of an adsorbate by finite differences in our DFT code (67 atoms): 345 s on 16 vCPUs (AMD EPYC)."]}